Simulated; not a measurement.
{"formula": "Mg2Ag2In", "space_group": "C2/c", "property": "electric field gradients and quadrupole couplings", "method": {"name": "r²SCAN", "program": "dft", "known_error": "In our tests on 74 crystals, 83 quadrupole couplings of various elements lay typically 10% from the measured ones, and within 25% four times in five, though small ones can be far off."}, "notes": ["The gradients are for atoms at rest. Vzz is the tensor's principal value of largest size. A coupling is the size of eQVzz/h, for the isotope's tabulated quadrupole moment Q (Stone, IAEA, INDC(NDS)-0833, 2021).", "Spin–orbit coupling is left out, which can move the gradients at and beside In. In our tests it moved some heavy elements' by next to nothing, and Bi's in Bi₂Se₃ by over half."], "caution": "Some of these results are doubtful; see the notes after them.", "values": {"sites": {"Mg": {"Vzz_1e21_V_per_m2": -0.13, "asymmetry": 0.4, "isotope": "25Mg", "quadrupole_coupling_size_MHz": 0.622, "highest_NQR_line_MHz": 0.181}, "Ag": {"Vzz_1e21_V_per_m2": 3.4, "asymmetry": 0.89}, "In": {"Vzz_1e21_V_per_m2": -4.51, "asymmetry": 0.86, "Vzz_axis": "at 69° to its shortest bond (to Ag)", "isotope": "115In", "quadrupole_coupling_size_MHz": 84.2, "highest_NQR_line_MHz": 13.1}}}, "structure": {"cell": {"a": 10.119, "b": 5.232, "c": 7.762, "beta": 110.4}, "sites": [["Mg", "8f", 0.1865, 0.1616, 0.1488], ["Ag", "8f", 0.1082, 0.3314, 0.4581], ["In", "4e", 0, 0.7938, 0.25]], "relaxed_in": "r²SCAN", "starting_structure": "a calculated one from the Alexandria database"}, "ground_state": {"method": "r²SCAN", "program": "dft", "energy_above_hull_meV_per_atom": 18, "magnetic_order": "none"}, "notes_on_the_results": {"notes": ["By Löwdin's projections, In's p orbital along the axis of Vzz holds 1.18 electrons, and the two across it 1.15 each on average. These counts move charge from anions to cations, so they compare only between sites with like neighbours, and to about 0.03 electron. In our tests an imbalance of under 0.2 electron followed the gradient poorly.", "At Mg and Ag, a coarser mesh of k-points may change the gradient by up to a quarter, or by 0.04 × 10²¹ V/m² where it is small.", "Where the asymmetry is near 1, Vzz's sign and axis say little."]}, "run_times": {"this_property": ["r²SCAN single point with electric field gradients, 2 runs (10 atoms): 20 s (1,008 k-points) and 38 s (2,304 k-points) on 16 vCPUs (AMD EPYC).", "r²SCAN single point (10 atoms, 480 k-points): 16 s on 16 vCPUs (AMD EPYC).", "Together these used 20 vCPU-minutes."]}}